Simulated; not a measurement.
{"formula": "Ba3MnRu2O9", "space_group": "P-3m1", "property": "relaxed structure and formation energy", "method": {"name": "r²SCAN+U (U = 1.7 eV on Mn)", "program": "dft", "known_error": "On oxides and halides with a U in our tests, it missed measured formation enthalpies by 0.03 eV per atom and volumes by 1% on average. Its competing phases and elements may have used any of our builds. Put on one zero, their energies agreed within 0.13 meV per atom in nine of ten, but about one magnetic run in fifty ended in another state."}, "notes": ["A learned potential took the relaxation's first steps, and DFT finished it. No distortion of lower symmetry was looked for, except any that an order of spins or orbitals brings, so the crystal may be unstable against one.", "The hull is built from a list of measured and predicted phases of these elements, in the same method. Most of those were relaxed by a learned potential and then loosely by DFT, which in a few left the potential's cell as it was.", "The energies of the metals with a U, and of O₂, F₂ and Cl₂, each have a shift that is fitted to measured formation enthalpies.", "A label such as Ba1 counts that element's sites, in the structure's order.", "The formation energy is relative to bcc Ba, Mn's fitted energy, hcp Ru and O₂'s fitted energy.", "Our list of phases has no other structure of this formula, so none was compared.", "Its gap is called direct or indirect in the zone of the magnetic cell, which is twice as large as the crystal's primitive cell and folds its bands.", "The calculation leaves out spin–orbit coupling, which is strong on Ru, and can change or remove the moments, and with them the order and any gap.", "r²SCAN+U can choose the wrong magnetic order, or give one to a crystal that really has none."], "caution": "Some of these results are doubtful; see the notes after them.", "structure": {"cell": {"a": 5.725, "c": 7.025}, "sites": [["Ba", "1a", 0, 0, 0], ["Ba", "2d", "1/3", "2/3", 0.3335], ["Mn", "1b", 0, 0, 0.5], ["Ru", "2d", "1/3", "2/3", 0.8316], ["O", "3e", 0.5, 0, 0], ["O", "6i", 0.1744, 0.8256, 0.6782]], "relaxed_in": "r²SCAN+U (U = 1.7 eV on Mn)", "before_relaxation": {"source": "a calculated one from the Alexandria database", "space_group": "P-3m1", "cell": {"a": 5.807, "c": 7.127}, "sites": [["Ba", "1a", 0, 0, 0], ["Ba", "2d", "1/3", "2/3", 0.3338], ["Mn", "1b", 0, 0, 0.5], ["Ru", "2d", "1/3", "2/3", 0.832], ["O", "3e", 0.5, 0, 0], ["O", "6i", 0.1742, 0.8258, 0.6776]]}}, "values": {"formation_energy_eV_per_atom": -2.291, "energy_above_hull_meV_per_atom": 0, "band_gap_eV": 1.14, "gap_is_direct": true, "least_direct_gap_eV": 1.14, "density_g_per_cm3": 6.77, "volume_Å3_per_atom": 13.29, "magnetic_order": "antiferromagnetic", "kind_of_order_is_decided_in_this_method": true, "net_moment_μB_per_formula_unit": 0.0, "dimensions_of_bonding": 3, "is_polar": false, "nearest_neighbours_Å": {"Ru–O": 1.91, "Mn–O": 2.13, "Ba–O": 2.85}, "neighbours": {"Ba1": "12 O (6 at 2.85 and 6 at 2.86 Å) [BaO₁₂ cuboctahedron]", "Ba2": "12 O (6 at 2.86, 3 at 2.87 and 3 at 2.89 Å) [BaO₁₂ cuboctahedron]", "Mn": "6 O at 2.13 Å [MnO₆ octahedron]", "Ru": "6 O (3 at 1.91 and 3 at 2.03 Å) [RuO₆ octahedron]", "O1": "2 Ru at 2.03 Å (180° apart) and 4 Ba (2 at 2.86 and 2 at 2.87 Å)", "O2": "1 Ru at 1.91 Å, 1 Mn at 2.13 Å (Ru–O–Mn 178°) and 4 Ba (1 at 2.85, 2 at 2.86 and 1 at 2.89 Å)"}, "shortest_distances_of_other_pairs_Å": {"Ba–Ru": 3.5, "Ba–Mn": 3.51}, "lowest_mixture_of_other_formulas": [{"formula": "Ba2MnRuO6", "space_group": "C2/m", "share_of_atoms": 0.667, "formation_energy_eV_per_atom": -2.339, "structure_is_from": "the Materials Project"}, {"formula": "BaRuO3", "space_group": "R-3m", "share_of_atoms": 0.333, "formation_energy_eV_per_atom": -2.131, "structure_is_from": "the Materials Project"}], "energy_above_that_mixture_meV_per_atom": -21}, "notes_on_the_results": {"notes": ["Through its 12 O, Ba1 shares faces with 6 Ba, 2 Mn and 6 Ru, and corners with 12 Ba. Through its 12 O, Ba2 shares faces with 6 Ba, 3 Mn and 5 Ru, and corners with 12 Ba. Through its 6 O, Mn shares faces with 8 Ba, and corners with 6 Ru. Through its 6 O, Ru shares faces with 8 Ba, and corners with 3 Mn and 3 Ru (Ru–O–Ru 180°).", "Occupations of the d shells' natural orbitals, out of 1 for each spin, with U = 1.7 eV on Mn: Mn, majority 0.98 × 3, 0.96 × 2 and minority 0.09 × 2, 0.05 × 3.", "The crystal has moments on Ru, which has no U, and in our tests on such compounds the gap in r²SCAN+U was typically a third of HSE06's."]}, "run_times": {"relaxation_and_ground_state": ["The learned potential PET-OMat, first guess at the structure, which DFT may not use (15 atoms): 9 s on 4 vCPUs (Intel Xeon).", "r²SCAN+U single point, 7 runs (spin-polarised): from 13 s (15 atoms, 72 k-points, light settings) to 21 s (30 atoms, 36 k-points, light settings) on 4 vCPUs (AMD EPYC), summing to 2.0 min.", "r²SCAN+U single point, 8 runs (spin-polarised): from 11 s to 19 s (both of those: 15 atoms, 288 k-points) on 16 vCPUs (AMD EPYC), summing to 1.8 min.", "r²SCAN+U search for the lowest filling of the orbitals (15 atoms, 18 k-points, spin-polarised, light settings): 42 s on 4 vCPUs (AMD EPYC).", "r²SCAN+U relaxation, 4 runs (spin-polarised, 6 steps): from 15 s (15 atoms, 100 k-points) to 21 s (30 atoms, 50 k-points) on 16 vCPUs (AMD EPYC), summing to 73 s.", "r²SCAN+U single point with band energies, 2 runs (30 atoms, 144 k-points, spin-polarised): 18 s (bands at 16 k-points) and 24 s (bands at 33 k-points) on 16 vCPUs (AMD EPYC).", "Together these used 71 vCPU-minutes."]}}